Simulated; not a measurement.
{"formula": "Ni3Rh13", "space_group": "Amm2", "property": "relaxed structure and formation energy", "method": {"name": "r²SCAN", "program": "dft", "known_error": "On magnetic metals in our tests, it missed measured formation enthalpies by 0.08 eV per atom and volumes by 2% on average. Its competing phases and elements may have used any of our builds. Put on one zero, their energies agreed within 0.13 meV per atom in nine of ten, but about one magnetic run in fifty ended in another state."}, "notes": ["A learned potential took the relaxation's first steps, and DFT finished it. No distortion of lower symmetry was looked for, except any that an order of spins or orbitals brings, so the crystal may be unstable against one.", "The hull is built from a list of measured and predicted phases of these elements, in the same method. Most of those were relaxed by a learned potential and then loosely by DFT, which in a few left the potential's cell as it was.", "In our tests the cohesive energies of 22 transition metals missed by 0.4 eV per atom on average, and a compound carries its elements' errors in proportion.", "The states at the Fermi level are averaged over about 0.1 eV.", "A label such as Ni1 counts that element's sites, in the structure's order.", "The formation energy is relative to ferromagnetic fcc Ni and fcc Rh.", "Our list of phases has no other structure of this formula, so none was compared.", "r²SCAN can give a metal moments that are too large, or that the real one lacks, and can choose the wrong order."], "structure": {"cell": {"a": 7.501, "b": 7.512, "c": 7.536}, "sites": [["Ni", "2a", 0, 0, 0], ["Ni", "4c", 0.2487, 0, 0.2454], ["Rh", "2a", 0, 0, 0.4961], ["Rh", "2b", 0.5, 0, -0.001], ["Rh", "2b", 0.5, 0, 0.4947], ["Rh", "4c", 0.2484, 0, 0.7487], ["Rh", "4d", 0, 0.2465, 0.2468], ["Rh", "4e", 0.5, 0.2481, 0.2474], ["Rh", "8f", 0.2487, 0.249, 0.9973]], "relaxed_in": "r²SCAN", "before_relaxation": {"source": "a calculated one from the Alexandria database", "space_group": "Amm2", "cell": {"a": 7.59, "b": 7.582, "c": 7.627}, "sites": [["Ni", "2a", 0, 0, 0], ["Ni", "4c", 0.2488, 0, 0.2482], ["Rh", "2a", 0, 0, 0.497], ["Rh", "2b", 0.5, 0, 0.0005], ["Rh", "2b", 0.5, 0, 0.4973], ["Rh", "4c", 0.249, 0, 0.7493], ["Rh", "4d", 0, 0.2465, 0.2485], ["Rh", "4e", 0.5, 0.2466, 0.2487], ["Rh", "8f", 0.2481, 0.2481, 0.9989]]}}, "values": {"formation_energy_eV_per_atom": 0.033, "energy_above_hull_meV_per_atom": 33, "cohesive_energy_eV_per_atom": 5.26, "band_gap_eV": 0.0, "states_at_fermi_level_per_eV_per_atom": 1.2, "unenhanced_sommerfeld_coefficient_mJ_per_K2_per_mol_of_atoms": 2.82, "density_g_per_cm3": 11.84, "volume_Å3_per_atom": 13.27, "magnetic_order": "antiferromagnetic", "kind_of_order_is_decided_in_this_method": true, "net_moment_μB_per_formula_unit": 0.0, "dimensions_of_bonding": 3, "is_polar": true, "nearest_neighbours_Å": {"Ni–Rh": 2.62, "Ni–Ni": 2.63, "Rh–Rh": 2.64}, "neighbours": {"Ni1": "10 Rh at 2.62 to 2.70 Å and 2 Ni at 2.63 Å [cuboctahedron]", "Ni2": "1 Ni at 2.63 Å and 11 Rh at 2.63 to 2.68 Å [cuboctahedron]", "Rh1, Rh2, Rh3 and Rh6": "10 Rh at 2.64 to 2.69 Å and 2 Ni at 2.65 to 2.66 Å [cuboctahedron]", "Rh4": "11 Rh at 2.65 to 2.69 Å and 1 Ni at 2.66 Å [cuboctahedron]", "Rh5": "4 Ni (1 at 2.62, 2 at 2.63 and 1 at 2.70 Å) and 8 Rh at 2.64 to 2.68 Å [cuboctahedron]", "Rh7": "3 Ni (2 at 2.64 and 1 at 2.68 Å) and 9 Rh (4 at 2.65, 2 at 2.66 and 3 at 2.67 Å) [cuboctahedron]"}, "lowest_mixture_of_other_formulas": [{"formula": "Rh", "share_of_atoms": 0.766}, {"formula": "Ni4Rh", "space_group": "I4/m", "share_of_atoms": 0.234, "formation_energy_eV_per_atom": -0.002, "structure_is_from": "Alexandria"}], "energy_above_that_mixture_meV_per_atom": 33}, "run_times": {"relaxation_and_ground_state": ["The learned potential PET-OMat, first guess at the structure, which DFT may not use (16 atoms): 8 s on 4 vCPUs (Intel Xeon).", "r²SCAN single point, 3 runs (16 atoms, spin-polarised): from 62 s (54 k-points) to 3.7 min (400 k-points) on 4 vCPUs, summing to 6.1 min.", "r²SCAN relaxation, 2 runs (16 atoms, spin-polarised, 4 steps): 56 s (192 k-points) and 2.4 min (400 k-points) on 16 vCPUs.", "r²SCAN single point (16 atoms, 216 k-points, light settings): 59 s on 4 vCPUs (Intel Xeon).", "r²SCAN single point, 24 runs (spin-polarised): from 28 s (16 atoms, 216 k-points, light settings) to 3.9 min (32 atoms, 200 k-points) on 16 vCPUs (Intel Xeon), summing to 39 min.", "r²SCAN relaxation (32 atoms, 100 k-points, spin-polarised, 4 steps): 3.3 min on 16 vCPUs (Intel Xeon).", "r²SCAN single point with band energies (32 atoms, 200 k-points, bands at 122 k-points, spin-polarised): 7.4 min on 16 vCPUs (Intel Xeon).", "Together these used 15 vCPU-hours."]}}